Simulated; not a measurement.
{"material": "amorphous Hf₈₄Al₁₆ oxynitride with 42% N", "family": "amorphous high-κ oxides", "design": {"base": "Hf", "second": "Al", "second_percent": 16, "third": null, "third_percent": 0, "fourth": null, "fourth_percent": 0, "nitrogen": 42}, "nominal_atomic_percent": {"Al": 6.19, "Hf": 32.47, "N": 25.76, "O": 35.58}, "method": "The learned potential PET-MAD-S 1.6 cooled 6 melts of about 100 atoms (starting temperature 4200 to 4500 K) at 92 to 300 K/ps, with its pressure corrected to DFT's, to 45% of their starting temperature, and then to 300 K in a few ps. r²SCAN+rVV10 then relaxed each glass's atoms and volume at 0 K. Springs kept the hot anions from pairing. So fast a quench leaves more disorder than a real glass has, and the composition may really crystallise or unmix. VASP then calculated the cells in r²SCAN+rVV10 at one k-point, without spin. A cell counts as relaxed if no force is over 0.15 eV/Å. A learned potential proposes how the ions follow a strain or a field, and directions in which it slides are pinned. That can leave one cell's modulus a fifth too high. The moduli are Voigt's averages, an upper bound. Neighbours are counted within 1.32 times the cation's usual distance to its three nearest anions, and their means are over the cations. The mean bond length averages each kind of bond's median. The formation energy is from the elements' crystals and molecules, whose runs had their own cutoff and k-meshes, with no correction. The electrons' responses are plain r²SCAN's. The spectrum is of independent electrons on a finer mesh, with the empty bands raised by HSE06's shift. Tauc's line is fitted where α is 30,000 to 200,000 per cm, and no gap is given where it ends well below the cells' lowest transitions. The index is at 633 nm, from ε∞ in a finite field, with that spectrum's dispersion.", "check_against_measurements": {"summary": "Against measurements on dense films and bulk glasses of oxides and oxynitrides, this method's mean error, and its root-mean-square error in a change, were: density 1% low and 5% (45 cases); Young's modulus 18% low and 21% (29 cases); index 1% high and 3% (34 cases); dielectric constant κ 3% low and 37% (76 cases); Tauc gap 13% low and 23% (31 cases, and 1 with no value). Over amorphous materials of all sorts, they were 1% high and 2% for 50 bond lengths, and 1% high and 13% for 53 coordination numbers. No formation energy or thermal conductivity was compared.", "properties": {"density": {"bar": "met", "least_change_taken_as_resolved": "12%"}, "Young's modulus": {"bar": "missed, with an error in a change of 21% (23% among films), against a bar of 11% and 64% for predicting no change", "least_change_taken_as_resolved": "26%"}, "refractive index": {"bar": "missed, with an error in a change of 4.1% among films, against a bar of 3.5% and 19% for predicting no change", "least_change_taken_as_resolved": "7%"}, "dielectric constant κ": {"bar": "missed, with an error in a change of 37% (45% among films), against a bar of 15% and 90% for predicting no change", "least_change_taken_as_resolved": "57%"}, "Tauc gap": {"bar": "missed, with an error in a change of 23%, against a bar of 9% and 39% for predicting no change", "least_change_taken_as_resolved": "26%"}, "mean bond length": {"bar": "missed, with an error in a change of 2.7% among films, against a bar of 2% and 22% for predicting no change", "least_change_taken_as_resolved": "4%"}, "mean coordination number": {"bar": "missed, with an error in a change of 13% (15% among films), against a bar of 10% and 69% for predicting no change", "least_change_taken_as_resolved": "17%"}}}, "density_g_per_cm3": {"mean": 9.095, "standard_error": 0.07, "cells": 6}, "youngs_modulus_gpa": {"mean": 161.972, "standard_error": 6.997, "cells": 6}, "refractive_index": {"mean": 2.329, "standard_error": 0.01, "cells": 4}, "static_dielectric_constant": {"mean": 21.174, "standard_error": 0.913, "cells": 4}, "tauc_gap_ev": {"mean": 3.444, "standard_error": 0.098, "cells": 4}, "mean_coordination": {"mean": 5.678, "standard_error": 0.055, "cells": 6}, "mean_bond_length_angstrom": {"mean": 2.096, "standard_error": 0.006, "cells": 6}, "formation_energy_ev_per_atom": {"mean": -2.763, "standard_error": 0.006, "cells": 6}, "reuss_lower_bound_on_youngs_modulus_gpa": 147.475, "neighbours": {"Al": {"N": {"number": 1.703, "median_distance_angstrom": 1.865}, "O": {"number": 2.703, "median_distance_angstrom": 1.816}}, "Hf": {"N": {"number": 2.73, "median_distance_angstrom": 2.137}, "O": {"number": 3.189, "median_distance_angstrom": 2.13}}, "N": {"Al": {"number": 0.406, "median_distance_angstrom": 1.865}, "Hf": {"number": 3.452, "median_distance_angstrom": 2.137}}, "O": {"Al": {"number": 0.465, "median_distance_angstrom": 1.816}, "Hf": {"number": 2.907, "median_distance_angstrom": 2.13}}}, "spectrum": {"note": "Near and below the gap it includes the defect states that so fast a quench leaves.", "photon_energy_ev": [2.4, 2.9, 3.4, 3.9, 4.4, 4.9, 5.4, 5.9, 6.4], "epsilon_2": [0.0, 0.0, 0.005, 0.328, 1.226, 2.331, 3.638, 4.655, 5.195]}, "notes_on_the_results": {"remarks": ["1 of the 6 melts showed Bragg peaks at first, and ended amorphous only when cooled again, faster.", "HSE06's highest filled and lowest empty levels at Γ, which may be a defect's, lie 3.48, 3.60, 3.71, 3.44 eV apart in the cells. It puts the six levels on each side of the gap 0.82 eV further apart, on average, than r²SCAN does.", "Tauc's line is fitted to the cells' mean r²SCAN spectrum of independent electrons, raised by that much, where α is 30,000 to 200,000 cm⁻¹. α first reaches 10,000 cm⁻¹ at 3.70 eV and 100,000 cm⁻¹ at 4.45 eV.", "The cells' own indices are 2.347, 2.305, 2.346, 2.317, and those cells' mean density is 9.018 g/cm³."]}, "run_times": ["melt and quench on the learned potential PET-MAD-S 1.6 (with VASP's single points, to correct its pressure), 6 runs (98 to 101 atoms): 7,174 to 9,548 s each on 4 vCPUs (AMD EPYC).", "r²SCAN+rVV10 relaxation in VASP, 6 runs (98 to 101 atoms): 460 to 732 s each on 16 vCPUs (AMD EPYC, Intel Xeon).", "r²SCAN response to a field in VASP, 4 runs (98 to 101 atoms): 688 to 2,565 s each on 16 vCPUs (AMD EPYC, Intel Xeon).", "r²SCAN+rVV10 force constants in VASP, 4 runs (98 to 101 atoms): 487 to 987 s each on 16 vCPUs (AMD EPYC, Intel Xeon).", "r²SCAN+rVV10 elastic constants in VASP, 6 runs (98 to 101 atoms): 671 to 1,650 s each on 16 vCPUs (AMD EPYC, Intel Xeon).", "HSE06 levels in VASP, 4 runs (98 to 101 atoms): 124 to 354 s each on 16 vCPUs (AMD EPYC, Intel Xeon).", "r²SCAN optical spectrum in VASP, 4 runs (98 to 101 atoms): 292 to 603 s each on 16 vCPUs (AMD EPYC, Intel Xeon)."]}